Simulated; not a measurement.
{"formula": "Rb4PbU3O12", "space_group": "Im-3m", "property": "spin–orbit splittings at the band edges", "method": {"name": "r²SCAN with spin–orbit coupling", "program": "dft", "known_error": "In our tests on 11 semiconductors with no atom heavier than tellurium, r²SCAN's split-off energies were typically 5% under the measured ones (in Carrier and Wei, arXiv:cond-mat/0403409), while its gaps are usually too narrow, and its spin splittings have had only one test against measurement (Sakano et al., arXiv:1205.3005)."}, "notes": ["The bands, and so the gap, were made self-consistent with spin–orbit coupling, with no atom moved.", "The crystal has an inversion, which with time reversal keeps every level twofold, so no band's spins are split.", "The remaining notes are on the crystal's structure and ground state.", "Where empty 5f levels set the gap, that in r²SCAN can be far narrower than a hybrid functional's, and we haven't tested it against measurement.", "With spin–orbit coupling a gap in r²SCAN is usually too narrow, so it needn't be nearer the real one than the gap without."], "caution": "Some of these results are doubtful; see the notes after them.", "values": {"r²SCAN_gap_without_the_coupling_eV": 1.91, "r²SCAN_gap_with_the_coupling_eV": 1.66, "valence_top_at": "P", "conduction_bottom_at": "H", "valence_spin_splitting_meV": 0, "valence_spin_splitting_coefficient_α_eV_Å": 0, "conduction_spin_splitting_meV": 0, "conduction_spin_splitting_coefficient_α_eV_Å": 0}, "structure": {"cell": {"a": 8.787}, "sites": [["Rb", "8c", 0.25, 0.25, 0.25], ["Pb", "2a", 0, 0, 0], ["U", "6b", 0, 0.5, 0.5], ["O", "12d", 0.25, 0, 0.5], ["O", "12e", 0.2806, 0, 0]], "relaxed_in": "r²SCAN", "starting_structure": "a calculated one from the Alexandria database"}, "ground_state": {"method": "r²SCAN", "program": "dft", "energy_above_hull_meV_per_atom": 0, "magnetic_order": "none"}, "notes_on_the_results": {"notes": ["Without the coupling, the conduction edge at H has three levels within 43 meV. With it, the second pair of levels there lies 127 meV higher than the first, and the third 127 meV higher. The closest fit to one threefold level has a split-off energy of 121 meV. That doesn't count as a value, since they may be unrelated f levels of U.", "Without the coupling, the valence edge isn't a threefold level that lies clear of the other bands, so it gets no split-off energy."]}, "run_times": {"this_property": ["r²SCAN+SOC single point with band energies (20 atoms, 3×3×3 k-mesh, with a search for the band edges over many further k-points): 8 s on 16 vCPUs (AMD EPYC)."]}}